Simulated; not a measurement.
{"formula": "Cs4Pa3US12", "space_group": "Im-3m", "property": "lattice thermal conductivity", "of": {"temperature_K": 600}, "method": {"name": "the phonons' Boltzmann equation with three-phonon, four-phonon and isotope scattering but none by spins, and wave-like tunnelling between branches, on forces from r²SCAN+rVV10", "program": "The DFT code, phono3py 4.13 and FourPhonon 1.3, with our own scripts for the force constants", "known_error": "In our test of r²SCAN near 300 K on 7 crystals with such strongly damped phonons, it was typically a factor of 1.4 from the measured value, and mostly too low. None of those was a metal or a magnet, or held hydrogen."}, "notes": ["Pa and U are ordered here on sites with like surroundings, over which a real sample may mix them at random. The conductivity is the ordered model's. Scattering by disorder is left out, so the disordered alloy's may be several times lower, above all where it mixes unlike masses.", "The conductivity is a mean over directions, for the perfect lattice as it is at 0 K, whether or not that survives to this temperature.", "The force constants were fitted to the forces in 18 randomly displaced supercells, with Born charges found by perturbation theory with PBEsol+U, on the crystal as relaxed in that, with a U of 4 eV on uranium.", "The strongest bonds set the cubic forces' share, which says little of a loosely held atom.", "The carriers' medians are weighted by the heat that each mode carries, and that of the free path needn't be the product of the other two. These medians follow whichever modes still carry the heat, so more scattering can raise them.", "Branches are counted from the lowest at each wavevector.", "The phonons' mesh has 343 wavevectors, and a listed mode's share of the heat is that of all its equivalent wavevectors together. The modes nearest Γ also stand for the longer waves that the mesh misses, so their shares, and those of the lowest frequencies, depend on the mesh. The four-phonon rates are sampled at random, so the lifetime and share of a mode that is scattered mostly that way can be far off.", "Tunnelling between branches is in the conductivity, and is left out of the shares of the heat and of the medians.", "This cell is nearly made up of copies of a smaller one, whose branches it folds together, so tunnelling's share isn't settled. In our test, on structures that a learned potential relaxed and with its forces, practically pure MgO, Si and AlN in cells of 16 to 64 atoms got 11 to 25% less conductivity than in their own cells, and up to 22% of it counted as tunnelling, against under 1%.", "The heat capacity and the diffusivity too are the vibrations' alone.", "Pa is taken as one isotope, and the defects that radioactive decay leaves in a real crystal, which lower its conductivity, are left out.", "Wavevectors q are in the reciprocal axes of the conventional cell.", "The vibrations are calculated without spin–orbit coupling, which can shift them with such heavy atoms.", "The remaining notes are on the crystal's structure and ground state.", "Few compounds of Pa have been made, so a missing competing phase is likelier than usual.", "A partly filled 5f shell has several states in r²SCAN, and a calculation can end in one that is up to 0.1 eV per atom above the lowest, with another gap and another ranking of the magnetic orders.", "The ground state's moments on uranium are the spins alone, without the orbital moments that spin–orbit coupling brings. The real moments on uranium, and their order, may be quite different, or they may vanish.", "r²SCAN puts the filled 5f levels of uranium too high and the empty ones too low, so the real gap may be much wider than r²SCAN's.", "With spin–orbit coupling a gap in r²SCAN+rVV10 is usually too narrow, so it needn't be nearer the real one than the gap without.", "r²SCAN+rVV10 can choose the wrong magnetic order, or give one to a crystal that really has none."], "caution": "Some of these results are doubtful; see the notes after them.", "structure": {"cell": {"a": 10.511}, "sites": [["Cs", "8c", 0.25, 0.25, 0.25], ["Pa", "6b", 0, 0.5, 0.5], ["U", "2a", 0, 0, 0], ["S", "12d", 0.25, 0, 0.5], ["S", "12e", 0.2491, 0, 0]], "relaxed_in": "r²SCAN+rVV10", "starting_structure": "a calculated one from the Alexandria database"}, "values": {"conductivity_W_per_m_K": 1.5, "isotopically_pure_conductivity_W_per_m_K": 1.5, "conductivity_in_100_nm_grains_W_per_m_K": 1.4, "frequency_below_which_heat_is_carried_in_100_nm_grains_cm-1": {"50%": 68, "90%": 129}, "percent_of_heat_by_the_lowest_three_branches_in_100_nm_grains": 43, "lattice_thermal_diffusivity_mm2_per_s": 1.1, "isochoric_heat_capacity_MJ_per_m3_K": 1.41, "heat_carriers": {"median_free_path_nm": 6.8, "median_speed_km_per_s": 2.4, "median_lifetime_ps": 2.8, "percent_of_heat_capacity_that_carries_half_the_heat": 2.4}, "frequency_below_which_heat_is_carried_cm-1": {"50%": 56, "90%": 123}, "percent_of_heat_by_frequency_cm-1": {"0 to 20": 7, "20 to 40": 30, "40 to 60": 14, "60 to 80": 12, "80 to 100": 19, "100 to 120": 7, "120 to 140": 4, "140 to 160": 4, "over 160": 2}, "percent_of_heat_by_branch": {"1": 18, "2": 16, "3": 15, "4": 1, "5": 0, "6": 0, "7 to 60": 49}, "modes_that_carry_the_most_heat": [{"branch": 3, "at": "q = (1/7, 1/7, 0)", "equivalent_wavevectors": 12, "frequency_cm-1": 29, "speed_km_per_s": 4.3, "lifetime_ps": 14, "percent_of_heat": 9.8}, {"branch": 1, "at": "q = (1/7, 1/7, 0)", "equivalent_wavevectors": 12, "frequency_cm-1": 14, "speed_km_per_s": 2.1, "lifetime_ps": 26, "percent_of_heat": 4.5}, {"branch": 2, "at": "q = (1/7, 1/7, 0)", "equivalent_wavevectors": 12, "frequency_cm-1": 22, "speed_km_per_s": 3.1, "lifetime_ps": 12, "percent_of_heat": 4.5}, {"branch": 1, "at": "q = (2/7, 1/7, 1/7)", "equivalent_wavevectors": 24, "frequency_cm-1": 29, "speed_km_per_s": 2.7, "lifetime_ps": 7.7, "percent_of_heat": 3.1}, {"branch": 2, "at": "q = (2/7, 1/7, 1/7)", "equivalent_wavevectors": 24, "frequency_cm-1": 31, "speed_km_per_s": 2.7, "lifetime_ps": 7.5, "percent_of_heat": 3.1}, {"branch": 1, "at": "q = (3/7, 2/7, 1/7)", "equivalent_wavevectors": 48, "frequency_cm-1": 39, "speed_km_per_s": 2.5, "lifetime_ps": 4.9, "percent_of_heat": 3.0}, {"branch": 3, "at": "q = (2/7, 1/7, 1/7)", "equivalent_wavevectors": 24, "frequency_cm-1": 47, "speed_km_per_s": 3.2, "lifetime_ps": 4.6, "percent_of_heat": 2.7}, {"branch": 2, "at": "q = (3/7, 1/7, 0)", "equivalent_wavevectors": 24, "frequency_cm-1": 35, "speed_km_per_s": 2.7, "lifetime_ps": 6.0, "percent_of_heat": 2.3}], "heat_capacity_weighted_anharmonic_linewidth_percent_of_frequency": 7.4, "cubic_forces_at_classical_thermal_displacements_percent_of_harmonic": 27, "four_phonon_percent_of_heat_carrying_phonons_scattering": 25, "tunnelling_percent_of_conductivity": null}, "ground_state": {"method": "r²SCAN+rVV10", "program": "dft", "energy_above_hull_meV_per_atom": 0, "magnetic_order": "antiferromagnetic"}, "notes_on_the_results": {"notes": ["The forces are those of the antiferromagnetic state that was calculated, at 0 K. Its spins then have less symmetry than the crystal, so the fit averages the force constants over their domains, and misses the harmonic forces by 1.1%. Heat that the spins carry is left out, and so is their scattering of phonons. That scattering would lower the lattice's part, above all where the spins are disordered. In our test at 300 K, MnF₂, MnO and MnTe, and NiO and Fe₂O₃ with a U, came out at 0.7 to 1.4 times their measured conductivities, but Cr₂O₃ at 3.4 times.", "The conductivity would be 34% higher without four-phonon scattering, and 1% higher in the relaxation-time approximation.", "Our own correction for the longest sound waves, which phono3py's mesh samples poorly, gives 7% of the conductivity.", "The grains' walls are taken to scatter every phonon. The conductivity in grains includes 0.39 W/(m K) of tunnelling, which was calculated again with the walls' scattering added to the modes' widths.", "Tunnelling isn't calculated again for the mean values without four-phonon scattering and with one isotope of each element, but is held at 0.40 W/(m K).", "By the fitted force constants, the lowest optical mode at Γ is 60 cm⁻¹, with 87% of its kinetic energy on Cs; and the lowest mode of the waves that double the cell, at N, is 43 cm⁻¹, moving the atoms mostly across the wavevector, with 57% of its kinetic energy on Pa, 29% on Cs and 14% on S. A mode can be low because its atoms are heavy, so these shares needn't show which atom is held most loosely.", "At 600 K its phonons are strongly damped. Heat then also shifts their frequencies, which is left out, and can change the value by a third or more.", "The fitted force constants give no imaginary phonon.", "Its stability wasn't tested further by a spectrum from frozen waves.", "The remaining notes are on the crystal's structure and ground state.", "The ground state's band edges weren't searched for again with spin–orbit coupling, so its gap with that may be too wide."]}, "run_times": {"this_property": ["Drawing of randomly displaced supercells: 1 s on 4 vCPUs (AMD EPYC).", "r²SCAN+rVV10 single point, 22 runs (spin-polarised): from 71 s (160 atoms, 1 k-point) to 8.7 min (200 atoms, 4 k-points) on 16 vCPUs, summing to 83 min.", "PBEsol+U single point, 3 runs (40 atoms, spin-polarised): from 46 s to 1.8 min (both of those: 16 k-points) on 16 vCPUs (Intel Xeon), summing to 4.2 min.", "PBEsol+U search for the lowest filling of the orbitals (40 atoms, 3 k-points, spin-polarised, light settings): 7.2 min on 4 vCPUs (Intel Xeon).", "PBEsol+U relaxation (40 atoms, 18 k-points, spin-polarised, 5 steps): 3.6 min on 16 vCPUs (Intel Xeon).", "PBEsol+U single point with band energies, 2 runs (40 atoms, 32 k-points, spin-polarised): 2.8 min (bands at 31 k-points) and 3.8 min (bands at 45 k-points) on 16 vCPUs (Intel Xeon).", "PBEsol+U DFPT permittivity and Born charges with their ground state (40 atoms, 32 k-points, 144-point k-mesh for the field's response in a reduced basis, spin-polarised): 17 min on 32 vCPUs (Intel Xeon).", "phono3py and FourPhonon, phonon Boltzmann transport with three-phonon scattering and randomly sampled four-phonon processes, after a fit of force constants to given forces (20 atoms, 343 three-phonon q-points): 1.9 min on 16 vCPUs (AMD EPYC).", "Together these used 36 vCPU-hours."]}}